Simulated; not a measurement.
{"material": "amorphous Ta₀.₆Si₀.₄O₂.₃ on Si₃Ge", "family": "amorphous insulators on silicon, germanium and other cubic channels", "design": {"channel": "Si3Ge", "host": "Ta", "guest": "Si", "share": 0.4, "nitrogen": 0}, "what": "one cell of amorphous Ta₀.₆Si₀.₄O₂.₃", "formula": "Ta18O69Si12", "method": "Quenched from the melt with the learned potential PET-MAD, which also gave the vibrations, and relaxed with its cell in r²SCAN (our DFT code). The gap with vibrations is from one snapshot, so its difference from the gap at rest is noisy. A gap is at Γ. It passes over one filled level for every 20 anions, and up to as many empty ones that are spread over fewer than ten atoms. The optical permittivity is from r²SCAN in VASP.", "check_against_measurements": {"summary": "This method failed its check, against internal photoemission from one group on 12 channels and photoemission from seven groups on silicon. Between channels, a change in the insulator's conduction edge over the channel's valence edge was 0.68 eV off (root mean square), where 0.5 was allowed and predicting no change gives 0.70. A change of insulator was 0.69 eV off for electrons, against 0.64, and 0.87 for holes, against 0.92. Without silica, both were about twice as far off as predicting no change. Against internal photoemission, the conduction edges of insulators other than silica lay 0.5 eV too low on silicon, on average, and 0.5 eV too high on germanium. Barriers for holes were 0.7 eV too high on average, and Al₂O₃'s and HfO₂'s on silicon 0.9 to 2.3 eV too high. Nine of the alloy channels weren't compared, SiGe among them. The channel's gap, which the barrier for electrons subtracts, is unchecked, as are the density, the permittivity and the bonds.", "properties": {}}, "caveats": ["By our own rule, a cell is partly crystallised if its cations' strongest Bragg peak is over half a perfect crystal's. Glassy ones have 0.15 to 0.4 of it, and some lie between.", "The hybrid's gaps of these glasses can miss those of real films by about 2 eV either way. Silica's is 9.9 eV against a measured 8.9 (Afanas'ev and Stesmans, 2000)."], "quench_ps": 14.1, "partly_crystallised": false, "density_g_cm3": 5.006, "optical_permittivity_zz": 3.123, "gap_ev": {"r2scan": 4.195, "hse06": 5.314, "dielectric_dependent_pbe0": 6.765, "dielectric_dependent_pbe0_with_vibrations": 6.264}, "cations": {"Si": {"anions_around": 4.0, "median_bond_angstrom": 1.616}, "Ta": {"anions_around": 5.222, "median_bond_angstrom": 1.939}}, "largest_force_left_ev_angstrom": 0.044, "structure_from_learned_potential": {"lattice_angstrom": [[11.533, 0.0, 0.0], [0.0, 11.533, 0.0], [0.0, 0.0, 11.533]], "sites_fractional": [["O", 0.0119, 0.1927, 0.9907], ["Ta", 0.7923, 0.774, 0.8881], ["O", 0.8842, 0.2184, 0.4982], ["O", 0.7257, 0.7291, 0.1935], ["Ta", 0.7619, 0.0732, 0.1822], ["O", 0.4666, 0.3647, 0.3476], ["O", 0.4412, 0.2231, 0.1523], ["Ta", 0.1157, 0.4477, 0.6561], ["O", 0.0509, 0.0028, 0.8538], ["O", 0.8359, 0.9877, 0.5844], ["Si", 0.3757, 0.928, 0.9709], ["O", 0.8375, 0.9317, 0.8621], ["O", 0.6994, 0.3823, 0.4208], ["O", 0.5305, 0.5593, 0.6768], ["O", 0.8583, 0.8006, 0.0361], ["Si", 0.4242, 0.4825, 0.2842], ["Si", 0.5605, 0.9023, 0.7909], ["Ta", 0.7195, 0.2213, 0.4485], ["O", 0.4236, 0.9135, 0.1], ["Ta", 0.4267, 0.3396, 0.0344], ["O", 0.59, 0.1837, 0.796], ["O", 0.0695, 0.3695, 0.1862], ["O", 0.3358, 0.1597, 0.4644], ["Si", 0.0164, 0.1784, 0.4715], ["O", 0.1489, 0.8473, 0.3072], ["O", 0.8112, 0.0764, 0.0274], ["O", 0.6742, 0.179, 0.5958], ["O", 0.4079, 0.2398, 0.9025], ["O", 0.2633, 0.0105, 0.9515], ["O", 0.6466, 0.9866, 0.7218], ["O", 0.0105, 0.0483, 0.407], ["O", 0.7793, 0.0893, 0.3548], ["Si", 0.8577, 0.7161, 0.1487], ["O", 0.7422, 0.236, 0.1773], ["O", 0.9476, 0.8037, 0.4591], ["O", 0.2938, 0.5157, 0.3208], ["O", 0.7609, 0.6142, 0.9408], ["O", 0.5176, 0.8228, 0.2866], ["O", 0.6357, 0.7956, 0.8436], ["O", 0.265, 0.2892, 0.2865], ["Ta", 0.1212, 0.2439, 0.1011], ["Si", 0.4914, 0.9432, 0.2174], ["Si", 0.8575, 0.5261, 0.9942], ["O", 0.8974, 0.7122, 0.7804], ["O", 0.4232, 0.4764, 0.9101], ["O", 0.1448, 0.7066, 0.5135], ["Ta", 0.1576, 0.8783, 0.9029], ["O", 0.1674, 0.4393, 0.5025], ["Ta", 0.8711, 0.9525, 0.4432], ["Ta", 0.2672, 0.0896, 0.5843], ["O", 0.4738, 0.8383, 0.6993], ["O", 0.4572, 0.3424, 0.7031], ["O", 0.4257, 0.4664, 0.1449], ["O", 0.5946, 0.3358, 0.0263], ["O", 0.8172, 0.1469, 0.7798], ["O", 0.9037, 0.9846, 0.2117], ["O", 0.2509, 0.3081, 0.0381], ["Ta", 0.5002, 0.7039, 0.608], ["Si", 0.0098, 0.6401, 0.8297], ["O", 0.3807, 0.7317, 0.5064], ["O", 0.2473, 0.4152, 0.7466], ["O", 0.0783, 0.5984, 0.7154], ["Si", 0.708, 0.3541, 0.1041], ["O", 0.0908, 0.8978, 0.0666], ["O", 0.5386, 0.5636, 0.3293], ["O", 0.0661, 0.5644, 0.3334], ["O", 0.5754, 0.1824, 0.3792], ["Si", 0.6901, 0.1203, 0.7224], ["O", 0.4193, 0.037, 0.2889], ["O", 0.485, 0.9647, 0.8893], ["O", 0.3706, 0.1298, 0.7052], ["O", 0.0667, 0.2788, 0.3916], ["O", 0.1343, 0.1006, 0.1894], ["O", 0.1764, 0.8444, 0.7389], ["Ta", 0.3974, 0.4867, 0.7568], ["O", 0.7434, 0.6006, 0.3745], ["Ta", 0.1574, 0.4096, 0.3356], ["O", 0.3106, 0.8084, 0.9311], ["Ta", 0.4177, 0.2069, 0.3147], ["O", 0.8951, 0.5851, 0.1169], ["O", 0.114, 0.1487, 0.5761], ["O", 0.9574, 0.7645, 0.2355], ["O", 0.0062, 0.3486, 0.685], ["O", 0.3261, 0.6423, 0.7005], ["Ta", 0.2489, 0.7675, 0.6149], ["Ta", 0.9111, 0.0768, 0.8943], ["Ta", 0.0652, 0.9543, 0.2094], ["Si", 0.4572, 0.221, 0.7756], ["O", 0.7397, 0.8711, 0.3754], ["Si", 0.6685, 0.4904, 0.3355], ["O", 0.2721, 0.9318, 0.5577], ["O", 0.6884, 0.4503, 0.2034], ["O", 0.6206, 0.9971, 0.1778], ["O", 0.6216, 0.7339, 0.5128], ["O", 0.0807, 0.7279, 0.9116], ["Ta", 0.057, 0.7218, 0.3683], ["O", 0.8136, 0.3954, 0.0203], ["Ta", 0.6527, 0.7434, 0.3425], ["O", 0.9665, 0.5275, 0.9038]]}, "structure_after_r2scan": {"lattice_angstrom": [[11.598, -0.084, -0.422], [-0.084, 11.261, 0.15], [-0.422, 0.15, 11.949]], "sites_fractional": [["O", 0.0217, 0.1886, 0.0185], ["Ta", 0.7906, 0.7819, 0.8886], ["O", 0.8963, 0.2203, 0.5106], ["O", 0.7319, 0.6963, 0.1924], ["Ta", 0.765, 0.0646, 0.1757], ["O", 0.4676, 0.3392, 0.3486], ["O", 0.4454, 0.2212, 0.1587], ["Ta", 0.1146, 0.4538, 0.6503], ["O", 0.0544, 0.0246, 0.8512], ["O", 0.7825, 0.0132, 0.5261], ["Si", 0.3704, 0.9245, 0.9516], ["O", 0.8534, 0.9362, 0.8682], ["O", 0.7069, 0.3506, 0.4158], ["O", 0.5094, 0.6076, 0.7025], ["O", 0.8453, 0.8005, 0.0413], ["Si", 0.4293, 0.4641, 0.2885], ["Si", 0.5658, 0.9245, 0.7897], ["Ta", 0.7329, 0.1906, 0.4709], ["O", 0.4315, 0.9006, 0.0739], ["Ta", 0.4178, 0.3409, 0.042], ["O", 0.6005, 0.2266, 0.8107], ["O", 0.0771, 0.3795, 0.1916], ["O", 0.3445, 0.1407, 0.4511], ["Si", 0.0245, 0.1805, 0.483], ["O", 0.15, 0.836, 0.3062], ["O", 0.8351, 0.0536, 0.0414], ["O", 0.6911, 0.2058, 0.6193], ["O", 0.4086, 0.2489, 0.9052], ["O", 0.2598, 0.0102, 0.9435], ["O", 0.6578, 0.0223, 0.7547], ["O", 0.01, 0.0432, 0.4409], ["O", 0.7922, 0.1048, 0.335], ["Si", 0.8567, 0.7018, 0.1418], ["O", 0.7255, 0.2205, 0.1448], ["O", 0.9396, 0.8011, 0.4426], ["O", 0.3074, 0.4986, 0.3361], ["O", 0.7556, 0.6153, 0.9359], ["O", 0.5218, 0.7938, 0.2567], ["O", 0.6336, 0.8145, 0.8525], ["O", 0.2528, 0.271, 0.2736], ["Ta", 0.1393, 0.2457, 0.1327], ["Si", 0.4987, 0.9218, 0.1934], ["Si", 0.8531, 0.522, 0.9833], ["O", 0.8728, 0.713, 0.7747], ["O", 0.403, 0.4927, 0.9284], ["O", 0.1334, 0.7068, 0.5191], ["Ta", 0.1441, 0.8816, 0.8929], ["O", 0.1706, 0.4335, 0.5056], ["Ta", 0.8664, 0.9547, 0.4179], ["Ta", 0.2873, 0.1046, 0.5851], ["O", 0.5096, 0.8736, 0.6719], ["O", 0.4584, 0.3819, 0.7246], ["O", 0.4137, 0.4621, 0.1542], ["O", 0.5815, 0.3612, 0.0315], ["O", 0.8256, 0.1766, 0.8129], ["O", 0.91, 0.9736, 0.237], ["O", 0.2483, 0.3039, 0.0423], ["Ta", 0.5071, 0.7298, 0.5961], ["Si", 0.988, 0.6369, 0.8166], ["O", 0.3626, 0.7392, 0.5295], ["O", 0.2433, 0.4274, 0.7512], ["O", 0.0496, 0.5956, 0.7073], ["Si", 0.7045, 0.3562, 0.0991], ["O", 0.0808, 0.8937, 0.0504], ["O", 0.5532, 0.5386, 0.3241], ["O", 0.0718, 0.5578, 0.3384], ["O", 0.5801, 0.1473, 0.3948], ["Si", 0.6978, 0.1597, 0.7486], ["O", 0.4295, 0.0109, 0.2668], ["O", 0.4674, 0.968, 0.8662], ["O", 0.3926, 0.1615, 0.699], ["O", 0.0655, 0.2718, 0.3885], ["O", 0.1319, 0.0782, 0.1993], ["O", 0.1432, 0.8543, 0.7317], ["Ta", 0.3848, 0.5155, 0.779], ["O", 0.7544, 0.5828, 0.3821], ["Ta", 0.1627, 0.4045, 0.3428], ["O", 0.2968, 0.8059, 0.9112], ["Ta", 0.4341, 0.1765, 0.316], ["O", 0.9043, 0.5773, 0.1017], ["O", 0.1375, 0.1648, 0.578], ["O", 0.9613, 0.7528, 0.227], ["O", 0.0188, 0.34, 0.677], ["O", 0.2921, 0.6585, 0.7241], ["Ta", 0.2294, 0.7772, 0.6286], ["Ta", 0.9266, 0.088, 0.9139], ["Ta", 0.0614, 0.9309, 0.1952], ["Si", 0.4644, 0.2522, 0.7871], ["O", 0.7361, 0.8628, 0.3481], ["Si", 0.6843, 0.4674, 0.3365], ["O", 0.2807, 0.9421, 0.5904], ["O", 0.7097, 0.4354, 0.2098], ["O", 0.6249, 0.9822, 0.1639], ["O", 0.6097, 0.7225, 0.4863], ["O", 0.0632, 0.7274, 0.8973], ["Ta", 0.0539, 0.7167, 0.3701], ["O", 0.8035, 0.3915, 0.0148], ["Ta", 0.6577, 0.7217, 0.3289], ["O", 0.9509, 0.5208, 0.8921]]}, "run_times": ["r²SCAN and HSE06 on the channel's crystal in our DFT code (8 atoms): 120 s on 16 vCPUs (Intel Xeon).", "melt, quench and vibrations of the glass with PET-MAD, 6 runs (99 atoms): 1,942 to 2,043 s each on 4 vCPUs (AMD EPYC).", "r²SCAN relaxation of the glass in our DFT code, 6 runs (99 atoms): 217 to 488 s each on 16 vCPUs (AMD EPYC, Intel Xeon).", "levels of the glass in our DFT code, once with HSE06 and twice with dielectric-dependent PBE0, 6 runs (99 atoms): 219 to 528 s each on 16 vCPUs (AMD EPYC, Intel Xeon).", "melt and quench of the insulator on the channel with PET-MAD, 10 runs (226 atoms): 514 to 2,486 s each on 16 vCPUs (AMD EPYC, Intel Xeon).", "r²SCAN relaxation of the stack in our DFT code, 10 runs (226 atoms): 170 to 491 s each on 16 vCPUs (AMD EPYC, Intel Xeon)."]}